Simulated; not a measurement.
{"material": "amorphous Al₃₅Zn₃₄In₃₁ oxide", "family": "amorphous oxide semiconductors", "design": {"base": "In", "second": "Al", "second_percent": 35, "third": "Zn", "third_percent": 34, "fourth": null, "fourth_percent": 0}, "nominal_atomic_percent": {"Al": 15.02, "In": 13.3, "O": 57.08, "Zn": 14.59}, "method": "One cell of this glass, which learned potentials quenched from the melt and DFT then relaxed. One cell's values scatter about the glass's. Springs kept the hot anions from pairing. So fast a quench leaves more disorder than a real glass has, and the composition may really crystallise or unmix. VASP then calculated the cells in r²SCAN+rVV10 at one k-point, without spin. A cell counts as relaxed if no force is over 0.15 eV/Å. A learned potential proposes how the ions follow a strain or a field, and directions in which it slides are pinned. That can leave one cell's modulus a fifth too high. The moduli are Voigt's averages, an upper bound. Neighbours are counted within 1.32 times the cation's usual distance to its three nearest anions, and their means are over the cations. The mean bond length averages each kind of bond's median. The formation energy is from the elements' crystals and molecules, whose runs had their own cutoff and k-meshes, with no correction. The electrons' responses are plain r²SCAN's. The spectrum is of independent electrons on a finer mesh, with the empty bands raised by HSE06's shift. Tauc's line is fitted where α is 30,000 to 200,000 per cm, and no gap is given where it ends well below the cells' lowest transitions. The index is at 633 nm, from ε∞ in a finite field, with that spectrum's dispersion.", "check_against_measurements": {"summary": "Against measurements on dense films and bulk glasses of oxides and oxynitrides, this method's mean error, and its root-mean-square error in a change, were: density 1% low and 5% (45 cases); Young's modulus 18% low and 21% (29 cases); index 1% high and 3% (34 cases); dielectric constant κ 3% low and 37% (76 cases); Tauc gap 13% low and 23% (31 cases, and 1 with no value). Over amorphous materials of all sorts, they were 1% high and 2% for 50 bond lengths, and 1% high and 13% for 53 coordination numbers. No formation energy or thermal conductivity was compared.", "properties": {"density": {"bar": "met", "least_change_taken_as_resolved": "12%"}, "Young's modulus": {"bar": "missed, with an error in a change of 21% (23% among films), against a bar of 11% and 64% for predicting no change", "least_change_taken_as_resolved": "26%"}, "refractive index": {"bar": "missed, with an error in a change of 4.1% among films, against a bar of 3.5% and 19% for predicting no change", "least_change_taken_as_resolved": "7%"}, "dielectric constant κ": {"bar": "missed, with an error in a change of 37% (45% among films), against a bar of 15% and 90% for predicting no change", "least_change_taken_as_resolved": "57%"}, "mean bond length": {"bar": "missed, with an error in a change of 2.7% among films, against a bar of 2% and 22% for predicting no change", "least_change_taken_as_resolved": "4%"}, "mean coordination number": {"bar": "missed, with an error in a change of 13% (15% among films), against a bar of 10% and 69% for predicting no change", "least_change_taken_as_resolved": "17%"}}}, "atoms_in_the_cell": {"Al": 15, "In": 13, "O": 57, "Zn": 15}, "density_g_per_cm3": 5.108, "youngs_modulus_gpa": 107.906, "mean_coordination": 4.628, "mean_bond_length_angstrom": 1.974, "formation_energy_ev_per_atom": -2.251, "bulk_modulus_gpa": 101.896, "shear_modulus_gpa": 40.765, "failures": [], "structure_from_the_learned_potential": {"cubic_cell_side_angstrom": 10.739, "positions_angstrom": {"Al": [[8.062, 6.524, 2.514], [10.345, 8.435, 10.172], [6.511, 0.433, 3.834], [5.834, 8.045, 4.054], [2.79, 7.728, 9.362], [4.608, 7.279, 1.444], [7.029, 5.128, 7.208], [3.275, 5.595, 7.534], [6.905, 3.805, 1.558], [5.36, 7.45, 7.123], [0.804, 10.479, 1.557], [10.333, 7.486, 4.591], [2.135, 4.252, 5.372], [2.781, 2.503, 8.05], [2.573, 0.266, 5.944]], "In": [[6.45, 0.506, 0.957], [0.277, 2.187, 4.269], [10.141, 2.705, 7.417], [1.395, 2.583, 0.007], [10.302, 4.683, 2.368], [1.629, 7.612, 1.958], [1.352, 10.602, 8.67], [5.161, 5.247, 9.817], [8.437, 0.067, 9.019], [7.753, 3.224, 4.931], [6.743, 10.411, 6.517], [5.234, 5.118, 4.177], [2.704, 7.881, 5.577]], "O": [[6.51, 9.559, 4.58], [1.295, 7.573, 4.017], [7.077, 4.435, 8.946], [3.924, 6.048, 2.504], [4.982, 8.572, 2.589], [1.102, 1.973, 8.502], [9.781, 1.413, 5.788], [6.669, 6.582, 3.561], [2.293, 9.757, 2.189], [2.974, 5.814, 9.35], [7.552, 2.339, 0.774], [9.696, 9.101, 4.365], [8.943, 7.6, 9.554], [10.505, 4.668, 8.828], [2.213, 1.477, 4.727], [1.076, 5.715, 1.206], [6.434, 3.61, 3.218], [6.403, 0.895, 8.282], [9.258, 3.116, 3.447], [4.651, 0.577, 10.711], [5.089, 5.696, 7.762], [7.347, 9.907, 10.469], [6.241, 4.358, 5.838], [3.209, 2.996, 9.664], [5.564, 9.137, 7.607], [1.182, 10.113, 6.612], [1.517, 0.507, 0.138], [3.043, 9.54, 9.264], [3.03, 3.862, 7.042], [6.824, 1.358, 5.258], [2.785, 2.756, 1.7], [3.225, 7.865, 0.472], [5.018, 0.83, 2.951], [3.495, 9.755, 5.143], [10.295, 10.027, 9.439], [8.158, 5.086, 1.445], [3.361, 0.95, 7.411], [8.607, 9.764, 7.186], [1.171, 4.127, 3.642], [0.014, 8.899, 1.157], [5.768, 6.92, 0.173], [2.293, 5.91, 6.037], [3.579, 3.913, 4.324], [10.153, 7.126, 6.305], [5.403, 3.971, 0.641], [8.622, 4.232, 6.701], [10.606, 0.799, 2.541], [8.067, 8.06, 1.749], [7.126, 6.899, 7.096], [0.545, 3.764, 6.043], [10.302, 3.257, 0.704], [1.023, 7.61, 9.554], [9.557, 6.352, 3.457], [3.436, 7.531, 7.62], [7.753, 0.324, 2.597], [8.853, 2.124, 8.946], [4.861, 7.275, 5.342]], "Zn": [[10.362, 5.36, 6.89], [3.244, 10.058, 0.435], [3.829, 10.025, 3.285], [8.923, 9.466, 2.683], [3.607, 2.171, 3.471], [0.994, 5.642, 9.939], [2.656, 4.603, 2.401], [7.397, 7.958, 10.657], [4.681, 10.577, 8.65], [8.772, 7.786, 7.581], [9.059, 3.934, 9.984], [6.917, 2.613, 8.617], [10.056, 10.232, 5.877], [4.255, 2.441, 0.449], [9.109, 1.859, 1.874]]}}, "structure_relaxed_by_dft": {"cubic_cell_side_angstrom": 10.721, "positions_angstrom": {"Al": [[8.049, 6.512, 2.501], [10.319, 8.417, 10.152], [6.506, 0.432, 3.822], [5.818, 8.03, 4.045], [2.787, 7.717, 9.346], [4.597, 7.271, 1.429], [7.009, 5.12, 7.207], [3.267, 5.584, 7.519], [6.885, 3.8, 1.556], [5.352, 7.433, 7.106], [0.802, 10.462, 1.558], [10.319, 7.472, 4.578], [2.131, 4.256, 5.355], [2.794, 2.499, 8.03], [2.582, 0.26, 5.931]], "In": [[6.443, 0.498, 0.951], [0.272, 2.184, 4.268], [10.127, 2.708, 7.425], [1.391, 2.582, 10.716], [10.293, 4.673, 2.364], [1.638, 7.595, 1.961], [1.347, 10.578, 8.659], [5.122, 5.217, 9.804], [8.417, 0.076, 9.004], [7.741, 3.215, 4.932], [6.719, 10.397, 6.51], [5.224, 5.115, 4.185], [2.664, 7.897, 5.602]], "O": [[6.503, 9.54, 4.572], [1.295, 7.565, 4.012], [7.066, 4.443, 8.954], [3.899, 6.058, 2.498], [4.99, 8.564, 2.566], [1.115, 1.969, 8.489], [9.774, 1.408, 5.799], [6.658, 6.57, 3.548], [2.285, 9.738, 2.194], [2.957, 5.801, 9.333], [7.527, 2.338, 0.758], [9.679, 9.083, 4.355], [8.93, 7.563, 9.528], [10.489, 4.65, 8.812], [2.206, 1.462, 4.713], [1.071, 5.709, 1.202], [6.428, 3.609, 3.219], [6.389, 0.9, 8.271], [9.241, 3.112, 3.444], [4.643, 0.564, 10.698], [5.085, 5.684, 7.754], [7.329, 9.883, 10.445], [6.222, 4.34, 5.84], [3.228, 3.001, 9.643], [5.567, 9.111, 7.614], [1.205, 10.056, 6.596], [1.508, 0.509, 0.136], [3.038, 9.525, 9.244], [3.029, 3.858, 7.019], [6.818, 1.356, 5.248], [2.765, 2.746, 1.692], [3.215, 7.855, 0.464], [5.013, 0.833, 2.94], [3.518, 9.738, 5.142], [10.267, 10.01, 9.421], [8.141, 5.075, 1.427], [3.364, 0.948, 7.39], [8.587, 9.753, 7.172], [1.17, 4.128, 3.642], [0.017, 8.882, 1.149], [5.746, 6.901, 0.154], [2.287, 5.911, 6.027], [3.577, 3.907, 4.316], [10.159, 7.123, 6.296], [5.375, 3.968, 0.661], [8.603, 4.225, 6.702], [10.586, 0.802, 2.543], [8.066, 8.041, 1.728], [7.117, 6.887, 7.065], [0.548, 3.753, 6.036], [10.285, 3.258, 0.703], [1.019, 7.61, 9.522], [9.539, 6.338, 3.449], [3.437, 7.521, 7.615], [7.747, 0.325, 2.585], [8.841, 2.129, 8.949], [4.843, 7.258, 5.33]], "Zn": [[10.346, 5.352, 6.872], [3.236, 10.033, 0.436], [3.822, 10.006, 3.278], [8.91, 9.45, 2.673], [3.605, 2.165, 3.463], [0.984, 5.639, 9.921], [2.658, 4.593, 2.386], [7.378, 7.931, 10.622], [4.678, 10.552, 8.651], [8.757, 7.781, 7.556], [9.021, 3.958, 9.984], [6.91, 2.616, 8.625], [10.044, 10.209, 5.869], [4.252, 2.422, 0.457], [9.096, 1.861, 1.858]]}}, "run_times": ["melt and quench on the learned potential PET-MAD-S 1.6 (with VASP's single points, to correct its pressure), 6 runs (98 to 100 atoms): 2,362 to 3,482 s each on 16 vCPUs (AMD EPYC, Intel Xeon).", "r²SCAN+rVV10 relaxation in VASP, 6 runs (98 to 100 atoms): 764 to 2,663 s each on 16 vCPUs (AMD EPYC, Intel Xeon).", "r²SCAN response to a field in VASP, 4 runs (98 to 100 atoms): 1,691 to 3,202 s each on 16 vCPUs (AMD EPYC, Intel Xeon).", "r²SCAN+rVV10 force constants in VASP, 4 runs (98 to 100 atoms): 1,390 to 2,030 s each on 16 vCPUs (AMD EPYC).", "r²SCAN+rVV10 elastic constants in VASP, 6 runs (98 to 100 atoms): 1,999 to 3,456 s each on 16 vCPUs (AMD EPYC, Intel Xeon).", "HSE06 levels in VASP, 4 runs (98 to 100 atoms): 212 to 246 s each on 16 vCPUs (AMD EPYC, Intel Xeon).", "r²SCAN optical spectrum in VASP, 4 runs (98 to 100 atoms): 1,381 to 3,088 s each on 16 vCPUs (AMD EPYC, Intel Xeon)."]}